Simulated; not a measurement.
{"formula": "La2YRu", "space_group": "Cmcm", "property": "electric field gradients and quadrupole couplings", "method": {"name": "r²SCAN", "program": "dft", "known_error": "In our tests on 74 crystals, 83 quadrupole couplings of various elements lay typically 10% from the measured ones, and within 25% four times in five, though small ones can be far off."}, "notes": ["The gradients are for atoms at rest. Vzz is the tensor's principal value of largest size. A coupling is the size of eQVzz/h, for the isotope's tabulated quadrupole moment Q (Stone, IAEA, INDC(NDS)-0833, 2021)."], "caution": "Some of these results are doubtful; see the notes after them.", "structure": {"cell": {"a": 4.081, "b": 12.197, "c": 9.513}, "sites": [["La", "8f", 0, 0.1405, 0.0725], ["Y", "4c", 0, 0.4153, 0.25], ["Ru", "4c", 0, 0.7563, 0.25]], "relaxed_in": "r²SCAN", "starting_structure": "a calculated one from the Alexandria database"}, "values": {"sites": {"La": {"Vzz_1e21_V_per_m2": -7.73, "asymmetry": 0.8, "Vzz_axis": "along a", "isotope": "139La", "quadrupole_coupling_size_MHz": 38.5, "highest_NQR_line_MHz": 7.69}, "Y": {"Vzz_1e21_V_per_m2": -6.89, "asymmetry": 0.82}, "Ru": {"Vzz_1e21_V_per_m2": -4.52, "asymmetry": 0.54, "isotope": "101Ru", "quadrupole_coupling_size_MHz": 50.3, "highest_NQR_line_MHz": 14.4}}}, "ground_state": {"method": "r²SCAN", "program": "dft", "energy_above_hull_meV_per_atom": 89, "magnetic_order": "none"}, "notes_on_the_results": {"notes": ["At Y and Ru, a coarser mesh of k-points may change the gradient by up to a quarter, or by 0.04 × 10²¹ V/m² where it is small.", "Where the asymmetry is near 1, Vzz's sign and axis say little."]}, "run_times": {"this_property": ["r²SCAN single point with electric field gradients, 2 runs (8 atoms): 30 s (1,800 k-points) and 34 s (800 k-points) on 16 vCPUs (Intel Xeon)."]}}